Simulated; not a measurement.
{"formula": "Nb2Fe3Ni", "space_group": "P6_3/mmc", "property": "optical response and colour of a metal", "method": {"name": "r²SCAN", "program": "dft", "known_error": "In our tests on 21 metals, its reflectance near 633 nm missed the measured one by 4 percentage points in the median, but by 19 to 28 in copper, TiN and AuAl₂, and in an earlier test by 38 in VN."}, "notes": ["The spectrum is that of independent particles, without local fields or spin–orbit coupling. The free electrons' damping isn't calculated, but taken as 0.1 eV. The transitions between bands are smeared by 0.1 eV, and their lifetimes, which would smooth peaks and dips, are left out.", "A reflectance is a flat surface's at normal incidence, and the colour is that of its mirror reflection in daylight. They and ε are means over polarisations. The film is free-standing and has that mean ε, and the sunlight is AM1.5G. The sphere is far smaller than the wavelength, and a value for a range is a mean over photon energy.", "These are the figures of the magnetic order that is given, and can change much with that order. The plasma energy and colour can be far off if the moments are false.", "The lowest plasmon is taken as the first energy at which ε₁ rises through zero with an ε₂ under 2, or under 5 if that zero is sharp. The strongest peak of energy loss can lie far higher. Over 8 eV ε₁ often grazes zero, so the plasmon can be many eV wide, and another zero could have counted. Its energy hasn't been tested against measurement.", "The remaining notes are on the crystal's structure and ground state.", "r²SCAN puts the magnetic metals Cr, Fe and Co too low in energy beside many of their compounds, so one that has been made can seem unstable, most of all where that element is among its competing phases.", "r²SCAN can give a metal moments that are too large, or that the real one lacks, and can choose the wrong order."], "values": {"unscreened_plasma_energy_of_free_electrons_eV": 2.02, "least_unscreened_plasma_energy_over_polarisations_eV": 1.26, "polarisation_of_plasmon_and_onset": "across c", "lowest_plasmon_eV": 9.57, "interband_onset_eV": null, "reflectance_percent": {"450 nm": 63, "550 nm": 63, "633 nm": 64, "650 nm": 65}, "permittivity_at_633_nm": {"ε1": -5.1, "ε2": 33}, "interband_ε2": {"0.5 eV": 135, "0.75 eV": 90, "1 eV": 58, "1.25 eV": 45, "1.5 eV": 45, "2 eV": 32, "3 eV": 17, "5 eV": 10}, "plasmonic_quality_−ε1/ε2_at_633_nm": 0.16, "colour_CIELAB": {"L*": 84, "a*": 0, "b*": 1, "C*": 1}, "sunlight_absorbed_by_an_opaque_piece_percent": 34, "daylight_through_a_10_nm_film_percent": 13, "width_of_hyperbolic_range_eV": 0.0, "absorption_of_a_small_sphere_in_water_um2_per_um3": {"400 to 700 nm": 11, "700 to 1350 nm": 3.2}, "mean_interband_ε2_from_800_to_2500_nm": 68}, "structure": {"cell": {"a": 4.799, "c": 7.989}, "sites": [["Nb", "4f", "1/3", "2/3", 0.0588], ["Fe", "6h", 0.8311, 0.6622, 0.25], ["Ni", "2a", 0, 0, 0]], "relaxed_in": "r²SCAN", "starting_structure": "a calculated one from the Alexandria database"}, "ground_state": {"method": "r²SCAN", "program": "dft", "energy_above_hull_meV_per_atom": 15, "magnetic_order": "antiferromagnetic"}, "notes_on_the_results": {"notes": ["The free electrons' plasma energy is 2.02 eV (2.3 across c and 1.3 along c). The plasmon is given for light polarised across c, where the crystal conducts best. That polarisation's ε₁ first rises through zero at 1.32 eV, but with an ε₂ of 44 that is too damped to count as a plasmon. The lowest zero that is sharp, or has little loss, is the plasmon at 9.57 eV.", "For light polarised across c, the ε₂ of the transitions between bands is already over 1 at 0.3 eV, the lowest energy that is looked at, so no onset is given. A clear window, in which it stays under 1 just above the plasmon, is looked for only where the plasmon lies under 5 eV.", "At 633 nm, by axis, ε is −7.7 + 32i across c and 0.14 + 34i along c. Depending on the polarisation, it reflects 65% across c and 62% along c, a contrast of 4 points by the unrounded values.", "The absorption of a small sphere of it in water has no strong, clear peak between 0.5 and 5 eV, but rises to 47 μm² per μm³ by 5 eV. The sphere's plasmon needs ε₁ near −3.5 and a small ε₂.", "From 1.45 eV to 2.13 eV, ε₁ is negative for one polarisation and positive for another, and that is the widest of several such stretches. But to count as hyperbolic it has to be larger in size than ε₂ in both, and no such range is 0.05 eV wide. Within that stretch it comes nearest at 1.55 eV, where ε is −4.0 + 44i across c and 3.9 + 42i along c."]}, "run_times": {"this_property": ["r²SCAN single point with independent-particle optics (12 atoms, 847 k-points, 204 bands, k·p interpolation between the k-points, spin-polarised): 1.9 min on 16 vCPUs (AMD EPYC)."]}}